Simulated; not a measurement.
{"formula": "Er3AmS6", "space_group": "P2_1/m", "property": "Bader charges", "method": {"name": "r²SCAN, with Bader's analysis of the density", "program": "our DFT code", "known_error": "In our tests on ten compounds of lanthanides with 4f in the core, our DFT code's charge on the lanthanide was 0.03 to 0.08 e higher than VASP's, and no other element's differed by more."}, "notes": ["Sites are numbered by element in the order of the structure's list, and are given only where an element's atoms differ by 0.05 e or more.", "A Bader charge is not an oxidation state: in a salt it's usually smaller, and in an alloy it also counts how the atoms share the space.", "Our own script averages the atoms' charges, and gives any maximum of the density on a bond between two like atoms of a non-metal or metalloid to those atoms.", "The values leave out spin–orbit coupling.", "The remaining notes are on the crystal's structure and ground state.", "Nearly all the compounds of Am from which the hull is built are copies of like elements' compounds, so a missing competing phase is likelier than usual.", "Er is calculated as trivalent, with its 4f electrons held in the core, so their moment and levels are left out. Its PAW file is pslibrary's, regenerated with an added f projector that was set by agreement with VASP.", "A partly filled 5f shell has several states in r²SCAN, and a calculation can end in one that is up to 0.1 eV per atom above the lowest, with another gap and another ranking of the magnetic orders. In our tests against measurement, r²SCAN bound trivalent americium too weakly, by about 0.8 eV for each Am atom, and tetravalent by 0.4. So it can make americium divalent where it really isn't.", "The ground state's moments on americium are the spins alone, without the orbital moments that spin–orbit coupling brings. In trivalent americium, the usual kind, the orbital moment cancels the spin, so americium may really have no moment.", "r²SCAN puts the filled 5f levels of americium too high and the empty ones too low, so the real gap may be much wider than r²SCAN's.", "r²SCAN can choose the wrong magnetic order, or give one to a crystal that really has none."], "caution": "The crystal's structure or ground state is in some doubt; see the notes after the results.", "structure": {"cell": {"a": 11.005, "b": 3.94, "c": 11.179, "beta": 108.77}, "sites": [["Er", "2e", 0.0613, 0.25, 0.1664], ["Er", "2e", 0.3404, 0.25, 0.9157], ["Er", "2e", 0.8215, 0.25, 0.4968], ["Am", "2e", 0.451, 0.25, 0.3116], ["S", "2e", 0.0224, 0.25, 0.3877], ["S", "2e", 0.1041, 0.25, 0.9388], ["S", "2e", 0.3803, 0.25, 0.5391], ["S", "2e", 0.5815, 0.25, 0.9045], ["S", "2e", 0.6968, 0.25, 0.2487], ["S", "2e", 0.7627, 0.25, 0.7259]], "relaxed_in": "r²SCAN", "starting_structure": "a guess, made by putting other elements into another crystal's structure, with its cell estimated from like compounds, by learned potentials and a fit to DFT's volumes"}, "values": {"mean_charges_e": {"Er": 1.98, "Am": 1.78, "S": -1.29}, "charges_of_unlike_sites_e": {"S1": -1.29, "S2": -1.34, "S3": -1.22, "S4": -1.32, "S5": -1.27, "S6": -1.29}, "mean_basin_volumes_Å3": {"Er": 14.8, "Am": 19.9, "S": 27.5}}, "ground_state": {"method": "r²SCAN", "program": "our DFT code", "energy_above_hull_meV_per_atom": 10, "magnetic_order_without_4f_moments": "ferromagnetic", "kind_of_order_is_decided_in_this_method": false}, "notes_on_the_results": {"notes": ["The remaining notes are on the crystal's structure and ground state.", "The magnetic order is undecided, since the lowest states are too close to rank with confidence."]}, "run_times": {"this_property": ["Our DFT code, r²SCAN single point with Bader charges (20 atoms, 216 k-points, spin-polarised): 66 s on 16 vCPUs (AMD EPYC)."]}}